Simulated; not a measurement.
{"formula": "Ga2TeSe4", "space_group": "I4/m", "property": "point defect", "of": {"defect": "O on Se's site"}, "method": {"name": "HSE06 supercell at one k-point, with the atoms held where r²SCAN+rVV10 left them after a search in PBEsol, and corrected for its size", "program": "VASP 6.6.1, with our DFT code for the band gap and the permittivities, and pydefect 0.10.1 for the correction", "known_error": "This sort of defect wasn't checked systematically, but donors' levels deeper than 0.1 eV were 0.3 eV from measured ones on average, and anion vacancies' 0.5 eV; it binds localised holes less deeply than our study in r²SCAN, by up to 2 eV in the widest gaps."}, "notes": ["Charges from +2 to −2 were calculated, in a supercell of 56 atoms whose images lie 12.4 Å apart. There, at one mean-value k-point, away from Γ, VASP relaxed 17 defect structures with PBEsol, and then, with r²SCAN+rVV10, the best at each charge that the defect held. A relaxation stops, often at its first step in the second functional, once it is predicted to gain under 4 meV more in the first or 8 meV in the second, and that gain is counted. One that runs out of steps may have up to 50 meV left. The size correction (after Kumagai and Oba) uses a static permittivity of 10 to 23 by axis.", "VASP then ran HSE06 on three of the defect's structures and on the perfect cell, with the atoms held. Those are the states that were stable in r²SCAN or might become so, and the hybrid hasn't tested any other charge. The valence-band top is the perfect cell's highest level, moved by r²SCAN's step from its k-point to the true top, and the gap of 2.2 eV is HSE06's by our DFT code. These values leave out spin–orbit coupling, which hardly changes the ground state's gap.", "An electron that might trap itself beside it wasn't sought. Only the nearest neighbours are listed, so longer bonds may be left out.", "The remaining notes are on the crystal's structure and ground state.", "The gap in r²SCAN+rVV10 is typically 20 to 30% too narrow, by our tests."], "caution": "Some of these results are doubtful; see the notes after them.", "structure": {"cell": {"a": 7.509, "c": 6.402}, "sites": [["Ga", "4d", 0, 0.5, 0.25], ["Te", "2a", 0, 0, 0], ["Se", "8h", 0.1769, 0.3329, 0]], "relaxed_in": "r²SCAN+rVV10", "starting_structure": "a calculated one, made by putting other elements into a structure from the Materials Project or the Crystallography Open Database and relaxing it with the learned potential PET-OMat"}, "values": {"host_band_gap_eV": 2.2, "stable_charges": null, "transition_levels": [{"charges": "+1/0", "above_valence_band_eV": null, "below_conduction_band_eV": null}, {"charges": "0/-2", "above_valence_band_eV": null, "below_conduction_band_eV": null}]}, "ground_state": {"method": "r²SCAN+rVV10", "program": "our DFT code", "energy_above_hull_meV_per_atom": 0, "magnetic_order": "none"}, "notes_on_the_results": {"notes": ["A carrier is widely spread in the hybrid. In so small a cell its exchange with itself and the size correction then make its level too deep, so that isn't settled.", "As the Fermi level rises through the gap, the defect's charge seems to go from +1 to 0, then −2. (+1/0) isn't settled, and came out 0.01 eV above the valence-band top and 2.19 eV below the conduction-band bottom. (0/−2) isn't settled: at a charge of −1, its hole might trap itself in so polar a crystal, and no distortion that would trap it was calculated. Whatever that state's energy, the charges 0 and −2 cross 2.11 eV above the valence-band top and 0.09 eV below the conduction-band bottom. The charge of 0 may not be stable at all, since the state at a charge of −1 may lie lower.", "Counting from the valence-band top, the study from r²SCAN+rVV10's energies, in the same gap, has (+1/0) at 0.01 eV; (0/−2) unsettled at 2.00 eV. That study's energy at a charge of +1 isn't plain r²SCAN's, whose self-interaction tends to spread a carrier. The trapped hole's energy is taken from its orbital, as calculated in the same structure without that carrier.", "At a charge of 0, it has 2 Ga at 1.91 Å and 1 Te at 2.37 Å, where Se had 2 Ga at 2.43 Å and 1 Te at 2.83 Å, and lies 0.8 Å off the site. At a charge of +1, with one unpaired electron and 42% of the atoms' spin on one Te, it has 2 Ga at 1.90 Å and 1 Te at 2.40 Å, where Se had 2 Ga at 2.43 Å and 1 Te at 2.83 Å, and lies 0.8 Å off the site. At a charge of −2, it has 2 Ga at 1.87 to 2.09 Å and 1 Te at 2.12 Å, where Se had 2 Ga at 2.43 Å and 1 Te at 2.83 Å, and lies 0.9 Å off the site, and one Ga atom has moved 1.0 Å towards the defect's site.", "At a charge of +1 a carrier has a wide orbital, which in so small a cell gains up to 0.09 eV too much by exchange with itself, so it may be bound that much less."]}, "run_times": {"this_property": ["Our DFT code, r²SCAN single point, 2 runs (7 atoms): 6 s (45 k-points) and 11 s (6×6×6 k-mesh) on 4 vCPUs (AMD EPYC).", "Our DFT code, r²SCAN single point with band energies, 3 runs (7 atoms, 45 k-points): from 6 s to 9 s (both of those: bands at 45 k-points) on 4 vCPUs (AMD EPYC), summing to 24 s.", "Our DFT code, HSE06 single point with band energies (7 atoms, 45 k-points, bands at 8 k-points): 3.1 min on 16 vCPUs (Intel Xeon).", "Our DFT code, r²SCAN single point with band energies (7 atoms, 108 k-points, bands at 4 k-points): 7 s on 4 vCPUs (Intel Xeon).", "Our DFT code, r²SCAN DFPT Γ-point phonons, permittivity and Born charges with their ground state (7 atoms, 96 k-points, further k-points of its own for the field's response): 39 s on 16 vCPUs (Intel Xeon).", "pydefect, finite-size charge corrections, 46 runs: 2 to 5 s each on 4 vCPUs (AMD EPYC), summing to 2.1 min.", "Its runs, timed or not, include those on the perfect crystal, and the semilocal search for the defect's structures."]}}